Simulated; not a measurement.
{"guest": "As", "face": "Al₃Sc(111)", "about": "As in place of Sc, from the face inwards. That bears on whether it gathers at the face of a growing film of Al3Sc, or is buried in it. The face was cut from the crystal with a = 4.09 Å, with Al and Sc outermost.", "method": "Plane-wave PAW DFT in VASP 6.6.1, with its usual datasets at 450 eV. rev-vdW-DF2 made the structures, from the proposals of the learned potential PET-MAD. RPBE, BEEF-vdW and r²SCAN+rVV10 are single points on those, with all lengths scaled to each one's own lattice. The face is an ideal one, in a small cell with no other defect, and energies are electronic unless they say otherwise. The slab is Al54Sc18, 12.0 Å thick with its lowest 24 atoms held, in a cell of 0.87 nm² by 25.3 Å. Its k-mesh is 2×2 shifted for structures and 4×4 shifted for energies, which are extrapolated from a Gaussian smearing of 0.2 eV, and have a dipole correction. The slab's runs have no spin, and each state was tested for a magnet from one start in rev-vdW-DF2. Against rev-vdW-DF2's, lengths are +1.1% in RPBE, +0.1% in BEEF-vdW, -0.3% in r²SCAN+rVV10. The guest is counted from AsH3 less 3/2 H2, in the gas, and the atom that it replaces from solid Sc, which needn't be in equilibrium with this compound.", "search": "One Sc atom was replaced in each of 3 of its planes. At each site, PET-MAD relaxed 32 starts up to 1.5 Å off the site, and DFT the lowest one or two that stayed within 2.4 Å of it and left the other atoms on theirs. Any structure in which whole planes of the film had slid was set aside, even if lower, since these values are for the unfaulted film. The guest may be lower between the atoms, on top of the face, or where a neighbour has filled the site, none of which is sought here, and nor is any barrier.", "known_errors": ["Our check against measurements, mostly quoted ones, had only lone atoms in pure metals, with no halogen and only two on a lattice site. It added the interstitials' zero-point energies. For the deepest H's energy against the enthalpy of solution in the bulk, in 14 cases (H), rev-vdW-DF2 was off by a mean 0.11 eV (24% of their mean size), and by 21% in the changes between them, which met our mark. The first figure is 42% in RPBE, 52% in BEEF-vdW and 23% in r²SCAN+rVV10. For the face's state against the deepest, beside the enthalpy of segregation, in 15 cases (C, S, Si and H), rev-vdW-DF2 was off by a mean 0.29 eV (23% of their mean size), and by 56% in the changes between them, which missed our mark. The first figure is 25% in RPBE, 25% in BEEF-vdW and 30% in r²SCAN+rVV10. Those on a lattice site were off by 0.70 eV (50%) and 0.75 eV (79%), against measurements that we had marked beforehand as weak.", "In random samples, the differences between a case's states and tops moved by a mean 0.01 eV (1% of their mean size) and at most 0.10 eV, in 174 cases, with two more k-points each way in rev-vdW-DF2. Lone atoms' formation energies then moved by a mean 0.01 eV (1% of their mean size) and at most 0.14 eV, in 171 cases. The Bader charges' grid wasn't tested.", "Our DFT code, a second code with its own datasets, differed on the energies between states and tops by a mean 0.02 eV (1% of their mean size) and at most 0.14 eV, in 122 cases, and in r²SCAN+rVV10 by a mean 0.02 eV (1% of their mean size) and at most 0.15 eV, in 122 cases. It didn't repeat the formation energies.", "On lattice sites, a larger slab moved those differences in rev-vdW-DF2 by a mean 0.11 eV (13% of their mean size) and at most 0.53 eV, in 18 cases, and the formation energies by a mean 0.09 eV (5% of their mean size) and at most 0.59 eV, in 20 cases.", "Between the atoms, a larger slab moved those differences in rev-vdW-DF2 by a mean 0.08 eV (4% of their mean size) and at most 0.37 eV, in 9 cases, and the formation energies by a mean 0.05 eV (4% of their mean size) and at most 0.20 eV, in 9 cases.", "With three times the starts, on the same potential, 1 of 119 states and 1 of 15 tops were new or over 0.05 eV lower."], "sites": [{"site_under_the_outermost_atoms_Å": 0.2, "the_guest_lies": "beside or over the vacancy, rather than in it", "formation_energy_eV": {"rev-vdW-DF2": 0.83, "RPBE": 1.25, "BEEF-vdW": 1.01, "r²SCAN+rVV10": 1.24, "range": "0.42 eV, 39% of their mean size", "signs": "agree"}, "energy_over_that_at_4.9_Å_eV": {"rev-vdW-DF2": -1.26, "RPBE": -1.21, "BEEF-vdW": -1.34, "r²SCAN+rVV10": -1.44, "range": "0.23 eV, 18% of their mean size", "signs": "agree"}, "in_rev-vdW-DF2": {"move_off_the_site_Å": 0.89, "height_over_the_clean_face's_outermost_atoms_Å": 0.22, "nearest_neighbours_Å": {"Al": [2.52, 2.52, 2.65, 2.97, 2.98]}, "bader_charge_e": -1.49, "largest_move_of_a_film_atom_Å": 0.26, "it_and_its_neighbours_Å": "As 0.00 0.00 0.22; Al -2.35 -0.89 0.02; Al 0.42 -2.48 0.02; Al -0.40 -0.70 -2.30; Al -2.09 2.07 -0.17; Al 2.85 -0.79 -0.16"}}, {"site_under_the_outermost_atoms_Å": 2.6, "the_guest_lies": "beside or over the vacancy, rather than in it", "formation_energy_eV": {"rev-vdW-DF2": 1.34, "RPBE": 1.82, "BEEF-vdW": 1.63, "r²SCAN+rVV10": 1.94, "range": "0.60 eV, 36% of their mean size", "signs": "agree"}, "energy_over_that_at_4.9_Å_eV": {"rev-vdW-DF2": -0.75, "RPBE": -0.65, "BEEF-vdW": -0.72, "r²SCAN+rVV10": -0.74, "range": "0.10 eV, 14% of their mean size", "signs": "agree"}, "in_rev-vdW-DF2": {"move_off_the_site_Å": 1.0, "height_over_the_clean_face's_outermost_atoms_Å": -1.75, "nearest_neighbours_Å": {"Al": [2.6, 2.62, 2.66, 2.69, 2.89, 2.98, 3.01], "Sc": [3.08]}, "bader_charge_e": -1.57, "largest_move_of_a_film_atom_Å": 0.48, "it_and_its_neighbours_Å": "As 0.00 0.00 -1.75; Al 1.95 -1.49 -2.61; Al 1.95 1.51 -2.61; Al 0.27 -1.50 0.44; Al 0.28 1.52 0.46; Al -2.23 0.00 0.09; Al -0.56 -2.82 -2.53; Al -0.56 2.85 -2.54; Sc 2.71 0.01 -0.28"}}, {"site_under_the_outermost_atoms_Å": 4.9, "the_guest_lies": "beside or over the vacancy, rather than in it", "formation_energy_eV": {"rev-vdW-DF2": 2.09, "RPBE": 2.46, "BEEF-vdW": 2.34, "r²SCAN+rVV10": 2.68, "range": "0.59 eV, 25% of their mean size", "signs": "agree"}, "in_rev-vdW-DF2": {"move_off_the_site_Å": 0.83, "height_over_the_clean_face's_outermost_atoms_Å": -4.33, "nearest_neighbours_Å": {"Al": [2.52, 2.52, 2.57, 2.57, 2.93, 2.98, 2.99]}, "bader_charge_e": -1.82, "largest_move_of_a_film_atom_Å": 0.23, "it_and_its_neighbours_Å": "As 0.00 0.00 -4.33; Al 0.15 1.51 -2.32; Al 0.15 -1.53 -2.33; Al 1.95 -1.53 -5.00; Al 1.96 1.52 -5.00; Al -2.31 -0.01 -2.52; Al -0.62 2.85 -4.93; Al -0.63 -2.87 -4.91"}}], "run_times": ["rev-vdW-DF2 single points on a crystal at several volumes in VASP, 2 runs (2 to 4 atoms): 396 to 442 s each on 16 vCPUs (AMD EPYC).", "RPBE single points on a crystal at several volumes in VASP, 2 runs (2 to 4 atoms): 30 to 56 s each on 16 vCPUs (AMD EPYC).", "BEEF-vdW single points on a crystal at several volumes in VASP, 2 runs (2 to 4 atoms): 408 to 589 s each on 16 vCPUs (AMD EPYC).", "r²SCAN+rVV10 single points on a crystal at several volumes in VASP, 2 runs (2 to 4 atoms): 170 to 231 s each on 16 vCPUs (AMD EPYC).", "a search with the learned potential PET-MAD, 4 runs (72 atoms): 51 to 76 s each on 16 vCPUs (AMD EPYC, Intel Xeon).", "rev-vdW-DF2 relaxation of a slab in VASP, with the learned potential PET-MAD choosing the steps, 7 runs (72 atoms): 321 to 1,124 s each on 16 vCPUs (AMD EPYC, Intel Xeon).", "rev-vdW-DF2 single point on a slab in VASP, with Bader's charges by critic2, 5 runs (72 atoms): 446 to 857 s each on 16 vCPUs (AMD EPYC, Intel Xeon).", "RPBE, BEEF-vdW and r²SCAN+rVV10 single points on a slab in VASP, 4 runs (72 atoms): 2,758 to 4,348 s each on 16 vCPUs (AMD EPYC, Intel Xeon).", "rev-vdW-DF2 test for spin in VASP, 4 runs (72 atoms): 655 to 857 s each on 16 vCPUs (AMD EPYC).", "rev-vdW-DF2 relaxation of a molecule, and its single points in four functionals, in VASP, 2 runs (2 to 4 atoms): 132 to 254 s each on 16 vCPUs (AMD EPYC)."]}